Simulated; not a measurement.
{"formula": "Rh2O3", "space_group": "R-3c", "property": "relaxed structure and ground state", "method": {"name": "optB86b-vdW", "program": "VASP 6.6.1", "in_general": "The crystal is relaxed with density functional theory in VASP, a plane-wave PAW code, using optB86b-vdW, a nonlocal van der Waals functional, with spin. DFT starts from a learned potential's guess (PET-MAD or PET-OMat) where that lies near the starting structure, and from the starting structure too where the guess goes far. A few collinear magnetic orders are tried wherever a moment survives, and the relaxation keeps the starting symmetry unless such an order lowers it. All this is at 0 K, for perfectly ordered crystals, without zero-point energy, spin–orbit coupling or a Hubbard U. VASP gives the energies, forces and stresses, and our own optimiser moves the atoms and the cell, with the stress corrected for the finite cutoff."}, "structure": {"cell": {"a": 5.155, "c": 13.872}, "sites": [["Rh", "12c", 0, 0, 0.1504], ["O", "18e", 0.2997, 0, 0.25]], "relaxed_in": "optB86b-vdW", "starting_structure": "a calculated one from the Materials Project", "before_relaxation": {"space_group": "R-3c", "cell": {"a": 5.143, "c": 13.887}, "sites": [["Rh", "12c", 0, 0, 0.1508], ["O", "18e", 0.2999, 0, 0.25]]}}, "values": {"volume_Å3_per_atom": 10.64, "density_g_per_cm3": 7.92, "formation_energy_eV_per_atom": -0.826, "band_gap_eV": 0.62, "least_direct_gap_eV": 0.88, "magnetic_order": "none"}, "notes_on_the_results": {"notes": ["Relaxed Rh₂O₃: space group R-3c, 10 atoms in the primitive cell, 10.64 Å³ per atom, 7.92 g/cm³", "Neighbours: Rh has 6 O (3 at 2.04 and 3 at 2.07 Å) [RhO₆ octahedron, angles 80 to 101°]. O has 4 Rh (2 at 2.04 and 2 at 2.07 Å). The shortest Rh–Rh distance is 2.76 Å.", "Formation energy: −0.826 eV per atom, from fcc Rh (space group Fm-3m) and O₂ molecules.", "Magnetism: no moments survive from a start with parallel spins.", "Band gap (optB86b-vdW): 0.62 eV, indirect, from Γ to the zone-boundary point k = (0, 0.5, 1). The least direct gap is 0.88 eV, at a point near k = (0, 0.16, 0.19). Here k is in the reciprocal axes of the conventional cell."]}, "run_times": {"this_calculation": ["VASP, optB86b-vdW single point, 2 runs (10 atoms): 46 s (50 k-points, spin-polarised, light settings) and 49 s (6×6×6 k-mesh) on 16 vCPUs.", "The learned potential PET-OMat, finite-difference Hessian to precondition DFT's relaxation (10 atoms): 9 s on 4 vCPUs (Intel Xeon).", "VASP, optB86b-vdW relaxation (10 atoms, 108 k-points, 3 steps): 2.0 min on 16 vCPUs (AMD EPYC).", "VASP, optB86b-vdW single point with band energies (10 atoms, 6×6×6 k-mesh, bands at 189 k-points): 1.9 min on 16 vCPUs (Intel Xeon).", "Together these used 89 vCPU-minutes."]}}